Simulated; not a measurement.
{"formula": "CuAl2O4", "space_group": "Fd-3m", "property": "relaxed structure and formation energy", "method": {"name": "r²SCAN", "program": "dft", "known_error": "On oxides and halides in our tests, it missed measured formation enthalpies by 0.07 eV per atom and volumes by 1% on average."}, "notes": ["A learned potential took the relaxation's first steps, and DFT finished it. No distortion of lower symmetry was looked for, except any that an order of spins or orbitals brings, so the crystal may be unstable against one.", "The hull is built from a list of measured and predicted phases of these elements, in the same method. Most of those were relaxed by a learned potential and then loosely by DFT, which in a few left the potential's cell as it was.", "In our tests the cohesive energies of 22 transition metals missed by 0.4 eV per atom on average, and a compound carries its elements' errors in proportion.", "The formation energy is relative to fcc Cu, fcc Al and O₂ molecules.", "A real form can lie above another if it is made at high pressure or temperature. DFT can also misrank two forms, as r²SCAN puts rutile above anatase, and hcp Co above bcc.", "Without a U, r²SCAN can turn an insulating oxide or halide with moments into a metal.", "r²SCAN can give a metal moments that are too large, or that the real one lacks, and can choose the wrong order."], "caution": "Some of these results are doubtful; see the notes after them.", "values": {"formation_energy_eV_per_atom": -2.51, "energy_above_hull_meV_per_atom": 74, "cohesive_energy_eV_per_atom": 5.72, "band_gap_eV": 0.0, "states_at_fermi_level_per_eV_per_atom": 0.07, "unenhanced_sommerfeld_coefficient_mJ_per_K2_per_mol_of_atoms": 0.16, "density_g_per_cm3": 4.57, "volume_Å3_per_atom": 9.42, "magnetic_order": "antiferromagnetic", "kind_of_order_is_decided_in_this_method": false, "net_moment_μB_per_formula_unit": 0.0, "dimensions_of_bonding": 3, "is_polar": false, "nearest_neighbours_Å": {"Al–O": 1.91, "Cu–O": 1.95}, "neighbours": {"Cu": "4 O at 1.95 Å [CuO₄ tetrahedron]", "Al": "6 O at 1.91 Å [AlO₆ octahedron, angles 83 to 97°]", "O": "3 Al at 1.91 Å and 1 Cu at 1.95 Å"}, "shortest_distances_of_other_pairs_Å": {"Al–Al": 2.86, "Cu–Al": 3.35, "Cu–Cu": 3.5}, "lowest_mixture_of_other_formulas": [{"formula": "Al2O3", "space_group": "R-3c", "share_of_atoms": 0.714, "formation_energy_eV_per_atom": -3.308, "structure_is_from": "the Materials Project"}, {"formula": "CuO", "space_group": "C2/c", "share_of_atoms": 0.286, "formation_energy_eV_per_atom": -0.771, "structure_is_from": "the Materials Project"}], "energy_above_that_mixture_meV_per_atom": 74}, "measured": ["Measured: density 4.55 g/cm³ (spinel, X-ray density).", "Measured: density 4532 kg/m³, or 4.532 g/cm³ (293 K).", "Measured: density 4532 kg/m³ (293 K).", "Measured: formation enthalpy -1824 kJ/mol (powder, DSC of the reaction with CO).", "Measured: formation enthalpy -1824 kJ/mol, or -2.701 eV/atom (powder, DSC of the reaction with CO).", "Measured: formation enthalpy -1823 kJ/mol, or -2.6984 eV/atom (298 K).", "Measured: volume 9.33 Å³/atom (diffraction).", "Measured: volume 9.40 Å³/atom (diffraction)."], "structure": {"origin_choice": 2, "cell": {"a": 8.081}, "sites": [["Cu", "8a", 0.125, 0.125, 0.125], ["Al", "16d", 0.5, 0.5, 0.5], ["O", "32e", 0.2643, 0.2643, 0.2643]], "relaxed_in": "r²SCAN", "before_relaxation": {"source": "a calculated one from the Materials Project", "space_group": "Fd-3m", "origin_choice": 2, "cell": {"a": 8.062}, "sites": [["Cu", "8a", 0.125, 0.125, 0.125], ["Al", "16d", 0.5, 0.5, 0.5], ["O", "32e", 0.2645, 0.2645, 0.2645]]}}, "notes_on_the_results": {"notes": ["The states at the Fermi level are averaged over about 0.1 eV. Its bands overlap so little that this average may be what gives it most of them, so they and the Sommerfeld coefficient are only rough.", "Another structure of this formula, one from the Materials Project in space group Cm, lies 8 meV per atom below the crystal. That structure has a formation energy of −2.518 eV per atom and 9.4 Å³ per atom, and is listed with 56 atoms in its primitive cell. On its own mesh of k-points, that structure's gap is zero in r²SCAN (a full calculation may find another magnetic order, and a gap that differs by about 1 eV).", "The relaxed crystal is itself among the listed phases, one from the Materials Project, and the Materials Project or the COD lists a sample in its space group.", "The magnetic order is undecided, since the lowest states are too close to rank with confidence.", "The starting structure's symmetry leaves electrons in a partly filled degenerate level, so strains that split it were tried too, and led to this state.", "A distortion to a lower symmetry strains the crystal by up to 1.9% and shifts atoms by up to 0.05 Å, which is averaged out in the structure that is given. Before that averaging, Cu has 4 O (1 at 1.87 and 3 at 1.98 Å).", "Any gap is under 0.05 eV, as the valence and conduction bands touch or nearly do."]}, "run_times": {"relaxation_and_ground_state": ["r²SCAN single point, 17 runs (14 atoms): from 3 s (6×6×6 k-mesh, light settings) to 54 s (5×5×5 k-mesh, spin-polarised, light settings) on 4 vCPUs (AMD EPYC), summing to 6.2 min.", "r²SCAN single point, 9 runs (spin-polarised): from 5 s (28 atoms, 108 k-points, light settings) to 44 s (56 atoms, 64 k-points, light settings) on 16 vCPUs, summing to 2.3 min.", "r²SCAN relaxation, 6 runs (spin-polarised): from 13 s (14 atoms, 7×7×7 k-mesh, 4 steps) to 2.3 min (28 atoms, 196 k-points, 7 steps) on 16 vCPUs, summing to 6.4 min.", "r²SCAN single point with band energies, 3 runs (14 atoms, 9×9×9 k-mesh, spin-polarised): from 27 s (bands at 190 k-points) to 1.8 min (bands at 581 k-points) on 16 vCPUs, summing to 2.8 min.", "Together these used 3.5 vCPU-hours."]}}